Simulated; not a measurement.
{"formula": "SrCaZn4", "space_group": "Imm2", "property": "relaxed structure and formation energy", "method": {"name": "r²SCAN", "program": "dft", "known_error": "On alloys and other crystals with few anions or none in our tests, it missed measured formation enthalpies by 0.05 eV per atom and volumes by 1.5% on average. Its competing phases and elements may have used any of our builds. Put on one zero, their energies agreed within 0.13 meV per atom in nine of ten, but about one magnetic run in fifty ended in another state."}, "notes": ["A learned potential took the relaxation's first steps, and DFT finished it. No distortion of lower symmetry was looked for, except any that an order of spins or orbitals brings, so the crystal may be unstable against one.", "The hull is built from a list of measured and predicted phases of these elements, in the same method. Most of those were relaxed by a learned potential and then loosely by DFT, which in a few left the potential's cell as it was.", "The states at the Fermi level are averaged over about 0.1 eV.", "A label such as Zn1 counts that element's sites, in the structure's order.", "The formation energy is relative to fcc Sr (ferromagnetic in r²SCAN, unlike the real metal; the moments lower that metal by about 8 meV per Sr atom), fcc Ca and hcp Zn.", "Our list of phases has no other structure of this formula, so none was compared."], "structure": {"cell": {"a": 4.65, "b": 7.571, "c": 7.502}, "sites": [["Sr", "2a", 0, 0, 0], ["Ca", "2b", 0, 0.5, 0.1051], ["Zn", "4d", 0, 0.1819, 0.3984], ["Zn", "4d", 0, 0.3169, 0.7241]], "relaxed_in": "r²SCAN", "before_relaxation": {"source": "a calculated one from the Alexandria database", "space_group": "Imm2", "cell": {"a": 4.682, "b": 7.606, "c": 7.656}, "sites": [["Sr", "2a", 0, 0, 0], ["Ca", "2b", 0, 0.5, 0.1017], ["Zn", "4d", 0, 0.1852, 0.3955], ["Zn", "4d", 0, 0.3141, 0.7227]]}}, "values": {"formation_energy_eV_per_atom": -0.273, "energy_above_hull_meV_per_atom": 8, "cohesive_energy_eV_per_atom": 1.9, "band_gap_eV": 0.0, "states_at_fermi_level_per_eV_per_atom": 0.5, "unenhanced_sommerfeld_coefficient_mJ_per_K2_per_mol_of_atoms": 1.19, "density_g_per_cm3": 4.89, "volume_Å3_per_atom": 22.01, "magnetic_order": "none", "dimensions_of_bonding": 3, "is_polar": true, "nearest_neighbours_Å": {"Zn–Zn": 2.65, "Ca–Zn": 3.12, "Sr–Zn": 3.17}, "neighbours": {"Sr": "12 Zn at 3.17 to 3.43 Å and 4 Ca (2 at 3.77 and 2 at 3.87 Å)", "Ca": "12 Zn at 3.12 to 3.46 Å and 4 Sr (2 at 3.77 and 2 at 3.87 Å)", "Zn1": "4 Zn (1 at 2.65, 2 at 2.67 and 1 at 2.75 Å), 3 Ca (2 at 3.12 and 1 at 3.26 Å) and 3 Sr (1 at 3.29 and 2 at 3.43 Å)", "Zn2": "4 Zn (1 at 2.65, 2 at 2.67 and 1 at 2.77 Å), 3 Sr (1 at 3.17 and 2 at 3.19 Å) and 3 Ca (1 at 3.18 and 2 at 3.46 Å)"}, "lowest_mixture_of_other_formulas": [{"formula": "CaZn2", "space_group": "Imma", "share_of_atoms": 0.5, "formation_energy_eV_per_atom": -0.318, "structure_is_from": "the Materials Project"}, {"formula": "SrZn2", "space_group": "Imma", "share_of_atoms": 0.5, "formation_energy_eV_per_atom": -0.246, "structure_is_from": "the Materials Project"}], "energy_above_that_mixture_meV_per_atom": 8}, "notes_on_the_results": {"notes": ["The relaxed crystal is itself among the listed phases, one from Alexandria.", "No lower state came from starting with parallel spins."]}, "run_times": {"relaxation_and_ground_state": ["The learned potential PET-MAD, first guess at the structure, which DFT may not use (6 atoms): 10 s on 4 vCPUs (AMD EPYC).", "r²SCAN single point, 5 runs (6 atoms): from 8 s (256 k-points, light settings) to 25 s (768 k-points) on 4 vCPUs (AMD EPYC), summing to 79 s.", "r²SCAN relaxation (6 atoms, 320 k-points, 5 steps): 21 s on 4 vCPUs (AMD EPYC).", "r²SCAN single point with band energies (6 atoms, 360 k-points, bands at 317 k-points): 14 s on 16 vCPUs (AMD EPYC).", "Together these used 11 vCPU-minutes."]}}